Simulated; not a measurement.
{"formula": "LiCl2", "space_group": "P-1", "property": "spin–orbit splittings at the band edges", "method": {"name": "r²SCAN with spin–orbit coupling", "program": "dft", "known_error": "In our tests on 11 semiconductors with no atom heavier than tellurium, r²SCAN's split-off energies were typically 5% under the measured ones (in Carrier and Wei, arXiv:cond-mat/0403409), while its gaps are usually too narrow, and its spin splittings have had only one test against measurement (Sakano et al., arXiv:1205.3005)."}, "notes": ["The bands, and so the gap, were made self-consistent with spin–orbit coupling, with no atom moved.", "The crystal has an inversion, which with time reversal keeps every level twofold, so no band's spins are split.", "Coordinates of k are in the reciprocal axes of the conventional cell.", "The remaining notes are on the crystal's structure and ground state.", "The gap of a halide in r²SCAN+rVV10 is typically 25 to 35% too narrow, by our tests."], "caution": "The crystal's structure or ground state is in some doubt; see the notes after the results.", "structure": {"cell": {"a": 3.835, "b": 4.847, "c": 7.049, "alpha": 105.27, "beta": 80.59, "gamma": 92.24}, "sites": [["Li", "2i", 0.2655, 0.2206, 0.4231], ["Cl", "2i", 0.0662, 0.1959, 0.0829], ["Cl", "2i", 0.2931, 0.7031, 0.3641]], "relaxed_in": "r²SCAN+rVV10", "starting_structure": "a calculated one from the Alexandria database"}, "values": {"r²SCAN_gap_without_the_coupling_eV": 3.05, "r²SCAN_gap_with_the_coupling_eV": 3.05, "valence_top_at": "near k = (0.27, −0.5, 0.25)", "conduction_bottom_at": "near k = (0.46, 0.42, 0.21)", "valence_spin_splitting_meV": 0, "valence_spin_splitting_coefficient_α_eV_Å": 0, "conduction_spin_splitting_meV": 0, "conduction_spin_splitting_coefficient_α_eV_Å": 0}, "ground_state": {"method": "r²SCAN+rVV10", "program": "dft", "energy_above_hull_meV_per_atom": 48, "magnetic_order": "none"}, "notes_on_the_results": {"notes": ["Without the coupling, neither edge is a threefold level that lies clear of the other bands, so no split-off energy is given.", "The remaining notes are on the crystal's structure and ground state.", "The crystal's relaxation moved far from the starting structure."]}, "run_times": {"this_property": ["r²SCAN single point, 2 runs (6 atoms): 5 s (72 k-points) and 7 s (350 k-points) on 4 vCPUs (AMD EPYC).", "r²SCAN single point with band energies, 3 runs (6 atoms, 72 k-points): from 5 s (bands at 112 k-points) to 8 s (bands at 261 k-points) on 4 vCPUs (AMD EPYC), summing to 18 s.", "r²SCAN+SOC single point with band energies (6 atoms, 72 k-points, with a search for the band edges over many further k-points): 4 s on 16 vCPUs (AMD EPYC).", "Together these used 3.1 vCPU-minutes."]}}